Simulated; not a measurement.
{"molecule": "MoF3Cl3", "what": "How trichlorotrifluoromolybdenum ionises, takes up an electron and breaks into ions, in the gas", "formula": "Cl3F3Mo", "about": "Each species is calculated as one molecule in vacuum, in its lowest form found. Molecules are chosen to fill series, and some have never been made.", "series": ["The ions of MoFₙCl3, in the gas", "The ions of MoF₆₋ₙClₙ, in the gas", "The ions of MoF3Clₙ, in the gas", "Ions by the loss of F from MoFₙCl3, in the gas", "Ions by the loss of F from MoF₆₋ₙClₙ, in the gas", "Ions by the loss of F from MoF3Clₙ, in the gas", "Ions by the loss of Cl from MoFₙCl3, in the gas", "Ions by the loss of Cl from MoF₆₋ₙClₙ, in the gas", "Ions by the loss of Cl from MoF3Clₙ, in the gas"], "method": {"program": "PySCF 2.15.1, with density fitting. Our own code converges most of its orbitals, by direct minimisation, moves the atoms, and does some of its sums in a faster order.", "structures": "Relaxed in ωB97X-D3(BJ) and def2-TZVP (def2-SVP on C and H past 12 atoms), with core potentials beyond Kr, and with diffuse s and p functions for an anion. Differences of its forces gave the harmonic vibrations. Hirshfeld's charges and spins rest on spherical, spin-restricted Hartree–Fock atoms in their ground configurations, with fractional fillings.", "search": "A neutral's shapes, conformers and spins were searched with the learned potential OrbMol-v2, and then with DFT. Each ion was relaxed in its likely spins, first in def2-SVP, from the neutral's structure, from forms that the potential proposed and, with up to 8 atoms, from stretched and bent ones. It's the lowest form that any start reached, even if its bonds changed. Other isomers weren't searched for, and may lie lower.", "energies": "Differences of single points on those structures, with all electrons and scalar relativity (X2C), in x2c-TZVPPall with diffuse s, p and d functions (on H, x2c-TZVPall with a diffuse s). Each electronic state is the lowest found in ωB97X-D3(BJ), and the other methods start from it. Open shells are unrestricted, and so is a singlet where that was found to lower it. The main method is ωB97M-V, whose VV10 term is added after convergence, and B2GP-PLYP is a double hybrid. Each species has the spin that is lowest in ωB97M-V, unless all three other functionals put another lower. PBE0, and r²SCAN more so, tend to spread a hole or an extra electron too widely, which makes such ions too stable. An anion counts only if it holds its electron, in ωB97M-V and at its own structure, since the energy of one that doesn't depends on the basis.", "CCSD(T)": "On BHandHLYP's determinant of the same state, in x2c-QZVPPall with diffuse s to f functions (on H, x2c-TZVPPall with diffuse s and p). The empty orbitals are cut to the natural ones with fillings over about 10⁻⁴, and MP2 adds the rest. The valence is correlated, with the outer core of groups 1 to 12 and the filled d shell of groups 13 and 14. It isn't extrapolated to a complete basis.", "shared_terms": "Every method's value includes the same spin–orbit shift, from two-component X2C with Boettger's screening, in a split-valence basis, with 30% exact and 70% non-collinear Slater exchange, whose spin part is scaled where a transition metal's spin would otherwise change. In tests that scaling itself lowered a state by up to 0.14 eV (2% of an ionisation energy), and which states had it isn't recorded. The shift can also miss much of a degenerate level's lowering, which matters most in small radicals of heavy metals. Adiabatic values and thresholds are for 0 K, with the same unscaled zero-point energies. Vertical ones have none. An affinity is positive where the anion lies below the neutral.", "neutrals_whose_search_was_refined_in_PBE0-D3(BJ)_in_dft": ["MoF2Cl3", "MoF3Cl2"]}, "checks_against_measurements": ["On 24 measured vertical ionisation energies of transition metals' compounds (d⁰ and d¹⁰ halides and oxides, metallocenes and two carbonyls), ωB97M-V is off by a mean of 0.22 eV (2.3%), which passes the limit of 5% that was set beforehand, as do its trends. It had no case like this one, so this counts as unchecked.", "On 23 measured adiabatic ionisation energies of transition metals' compounds (small oxides, carbonyls, Cp compounds and three monofluorides), ωB97M-V is off by a mean of 0.22 eV (2.9%), which passes the limit of 5% that was set beforehand, as do its trends. It had no case like this one, so this counts as unchecked.", "On 36 measured adiabatic electron affinities of transition metals' compounds (mostly oxides and carbonyls, with only two halides), ωB97M-V is off by a mean of 0.20 eV (9.8%), which passes the limit of 12% that was set beforehand, as do its trends. It had no case like this one, so this counts as unchecked.", "On 14 measured vertical detachment energies (two thirds of them of metal halides' closed-shell anions), ωB97M-V is off by a mean of 0.13 eV (2.7%), but that is too few to judge. It gave no value for 1 more. Its mean signed error is -2.0%, and its largest is 0.22 eV. Its differences between related molecules are 17% off, and 5 of the 5 that are clearly not zero have the right sign. The other methods' mean errors are PBE0-D3(BJ) 11.1% on 14, r²SCAN-D4 15.0% on 14, B2GP-PLYP-D3(BJ) 5.4% on 14, CCSD(T) 1.2% on 14.", "On 16 measured thresholds of dissociative ionisation (of halomethanes, three hydrides and three carbonyls), ωB97M-V is off by a mean of 0.25 eV (2.1%), which passes the limit of 3% that was set beforehand, as do its trends. It had no case like this one, so this counts as unchecked.", "Vertical affinities and the other thresholds have no check of their own."], "check_of_the_search": "120 of these molecules, of up to 25 atoms, were drawn at random and calculated again from other starts, with twice the search. Of 63 main-group ones, 59 kept their ionisation energies and adiabatic affinity within 0.05 eV (about 0.5% of an ionisation energy), and in 1 a value changed by over 0.2 eV or only one search found the ion. Of 57 with a transition metal, 54 kept their ionisation energies and adiabatic affinity within 0.05 eV (about 0.5% of an ionisation energy), and in none a value changed by over 0.2 eV or only one search found the ion.", "check_in_a_second_code": "Psi4 1.11 repeated ωB97M-V's single points for 56 small molecules drawn at random, from its own first guess and with no search for the electronic state. Of 99 adiabatic ionisation energies and affinities, 88 agree within 0.02 eV (about 0.2% of an ionisation energy, or 1% of an affinity), and 9 differ by over 0.1 eV. In 8 of those Psi4's total energies are the higher, as they would be if it stopped in a higher state. The median difference is 0.3 meV. ", "doubts": ["Some of these results are doubtful; see the notes after them."], "ionisation": {"vertical_ionisation_energy": {"eV": {"ωB97M-V": 11.74, "PBE0-D3(BJ)": 11.47, "r²SCAN-D4": 11.26, "B2GP-PLYP-D3(BJ)": 11.82, "CCSD(T)": 11.65}, "agreement": "They agree on its sign, and span 0.56 eV (5% of ωB97M-V's).", "of_which_eV": {"spin–orbit": 0.0}}, "adiabatic_ionisation_energy": {"eV": {"ωB97M-V": 10.64, "PBE0-D3(BJ)": 10.58, "r²SCAN-D4": 10.59, "B2GP-PLYP-D3(BJ)": 10.72, "CCSD(T)": 10.72}, "agreement": "They agree on its sign, and span 0.14 eV (1% of ωB97M-V's).", "of_which_eV": {"zero-point": 0.01, "spin–orbit": 0.0}}, "the_ion's_relaxation_from_the_neutral's_structure_in_ωB97M-V_eV": -1.11, "the_orbital_that_is_emptied_in_ωB97M-V": {"percent_on": {"Cl 3p": 99}, "rms_radius_Å": 2.1, "without_that_electron_it_is_a": "doublet"}}, "attachment": {"vertical_electron_affinity": {"eV": {"ωB97M-V": 4.69, "PBE0-D3(BJ)": 4.35, "r²SCAN-D4": 3.9, "B2GP-PLYP-D3(BJ)": 4.15, "CCSD(T)": 4.43}, "agreement": "They agree on its sign, and span 0.79 eV (17% of ωB97M-V's).", "of_which_eV": {"spin–orbit": 0.01}}, "adiabatic_electron_affinity": {"eV": {"ωB97M-V": 5.03, "PBE0-D3(BJ)": 4.65, "r²SCAN-D4": 4.28, "B2GP-PLYP-D3(BJ)": 4.49, "CCSD(T)": 4.77}, "agreement": "They agree on its sign, and span 0.75 eV (15% of ωB97M-V's).", "of_which_eV": {"zero-point": 0.02, "spin–orbit": 0.01}}, "anion's_vertical_detachment_energy": {"eV": {"ωB97M-V": 5.25, "PBE0-D3(BJ)": 4.85, "r²SCAN-D4": 4.35, "B2GP-PLYP-D3(BJ)": 4.59, "CCSD(T)": 4.9}, "agreement": "They agree on its sign, and span 0.90 eV (17% of ωB97M-V's).", "of_which_eV": {"spin–orbit": 0.01}}, "the_ion's_relaxation_from_the_neutral's_structure_in_ωB97M-V_eV": -0.31, "the_extra_electron's_orbital_in_the_relaxed_anion_in_ωB97M-V": {"percent_on": {"Mo 4d": 58, "Cl 3p": 30, "F 2p": 8, "beyond the free atoms' filled and partly filled shells": 4}, "rms_radius_Å": 1.7, "without_that_electron_it_is_a": "singlet"}}, "breaking": {"a_threshold_is": "The least energy that an electron has to bring, for two parts at rest in their lowest forms. An ion can appear later than that, since no barrier or rate of breaking is calculated, and attachment happens only at the molecule's resonances, which aren't calculated either. A negative threshold means that the step gives out energy. To break a bond into neutrals or an ion pair, an electron usually has to excite the molecule first, which can take several eV more than the energy given. Only the breaks that are listed were calculated, and another, such as one within a ligand or the loss of H2 or HX, may need less.", "breaks": [{"parts": [{"species": "MoF2Cl3", "name": "trichlorodifluoromolybdenum", "spins": {"MoF2Cl3": "doublet", "MoF2Cl3⁺": "singlet", "MoF2Cl3⁻": "triplet"}, "in_ωB97M-V_eV": {"adiabatic ionisation energy": 9.57, "adiabatic electron affinity": 4.13}}, {"species": "F", "name": "fluorine atom", "spins": {"F": "doublet", "F⁺": "triplet", "F⁻": "singlet"}, "in_ωB97M-V_eV": {"adiabatic ionisation energy": 17.43, "adiabatic electron affinity": 3.34}}], "thresholds": [{"bond dissociation energy at 0 K": "MoF3Cl3 → MoF2Cl3 + F", "eV": {"ωB97M-V": 2.77, "PBE0-D3(BJ)": 2.91, "r²SCAN-D4": 3.47, "B2GP-PLYP-D3(BJ)": 3.17, "CCSD(T)": 3.02}, "agreement": "They agree on its sign, and span 0.70 eV (25% of ωB97M-V's).", "of_which_eV": {"zero-point": -0.06, "spin–orbit": -0.01}}, {"dissociative ionisation": "e⁻ + MoF3Cl3 → MoF2Cl3⁺ + F + 2 e⁻", "eV": {"ωB97M-V": 12.33, "PBE0-D3(BJ)": 12.27, "r²SCAN-D4": 12.5, "B2GP-PLYP-D3(BJ)": 12.3, "CCSD(T)": 12.36}, "agreement": "They agree on its sign, and span 0.23 eV (2% of ωB97M-V's).", "of_which_eV": {"zero-point": -0.05, "spin–orbit": 0.0}, "dissociation_energy_of_MoF3Cl3⁺_into_these_in_ωB97M-V_eV": 1.69}, {"dissociative ionisation": "e⁻ + MoF3Cl3 → MoF2Cl3 + F⁺ + 2 e⁻", "eV": {"ωB97M-V": 20.2, "PBE0-D3(BJ)": 20.34, "r²SCAN-D4": 20.99, "B2GP-PLYP-D3(BJ)": 20.54, "CCSD(T)": 20.35}, "agreement": "They agree on its sign, and span 0.79 eV (4% of ωB97M-V's).", "of_which_eV": {"zero-point": -0.06, "spin–orbit": -0.01}, "dissociation_energy_of_MoF3Cl3⁺_into_these_in_ωB97M-V_eV": 9.56}, {"dissociative attachment": "e⁻ + MoF3Cl3 → MoF2Cl3⁻ + F", "eV": {"ωB97M-V": -1.36, "PBE0-D3(BJ)": -0.95, "r²SCAN-D4": -0.14, "B2GP-PLYP-D3(BJ)": -0.67, "CCSD(T)": -0.99}, "agreement": "They agree on its sign, and span 1.22 eV (90% of ωB97M-V's).", "of_which_eV": {"zero-point": -0.09, "spin–orbit": 0.0}, "dissociation_energy_of_MoF3Cl3⁻_into_these_in_ωB97M-V_eV": 3.66}, {"dissociative attachment": "e⁻ + MoF3Cl3 → MoF2Cl3 + F⁻", "eV": {"ωB97M-V": -0.57, "PBE0-D3(BJ)": -0.31, "r²SCAN-D4": 0.18, "B2GP-PLYP-D3(BJ)": -0.18, "CCSD(T)": -0.32}, "agreement": "They disagree on its sign, and span 0.75 eV (132% of ωB97M-V's).", "of_which_eV": {"zero-point": -0.06, "spin–orbit": -0.01}, "dissociation_energy_of_MoF3Cl3⁻_into_these_in_ωB97M-V_eV": 4.46}, {"ion pair": "e⁻ + MoF3Cl3 → MoF2Cl3⁺ + F⁻ + e⁻", "eV": {"ωB97M-V": 9.0, "PBE0-D3(BJ)": 9.05, "r²SCAN-D4": 9.22, "B2GP-PLYP-D3(BJ)": 8.94, "CCSD(T)": 9.02}, "agreement": "They agree on its sign, and span 0.28 eV (3% of ωB97M-V's).", "of_which_eV": {"zero-point": -0.05, "spin–orbit": 0.0}}]}, {"parts": [{"species": "MoF3Cl2", "name": "dichlorotrifluoromolybdenum", "spins": {"MoF3Cl2": "doublet", "MoF3Cl2⁺": "singlet", "MoF3Cl2⁻": "triplet"}, "in_ωB97M-V_eV": {"adiabatic ionisation energy": 9.75, "adiabatic electron affinity": 3.79}}, {"species": "Cl", "name": "chlorine atom", "spins": {"Cl": "doublet", "Cl⁺": "triplet", "Cl⁻": "singlet"}, "in_ωB97M-V_eV": {"adiabatic ionisation energy": 12.99, "adiabatic electron affinity": 3.59}}], "thresholds": [{"bond dissociation energy at 0 K": "MoF3Cl3 → MoF3Cl2 + Cl", "eV": {"ωB97M-V": 1.33, "PBE0-D3(BJ)": 1.62, "r²SCAN-D4": 2.08, "B2GP-PLYP-D3(BJ)": 1.83, "CCSD(T)": 1.6}, "agreement": "They agree on its sign, and span 0.75 eV (56% of ωB97M-V's).", "of_which_eV": {"zero-point": -0.04, "spin–orbit": -0.05}}, {"dissociative ionisation": "e⁻ + MoF3Cl3 → MoF3Cl2⁺ + Cl + 2 e⁻", "eV": {"ωB97M-V": 11.08, "PBE0-D3(BJ)": 11.17, "r²SCAN-D4": 11.29, "B2GP-PLYP-D3(BJ)": 11.19, "CCSD(T)": 11.15}, "agreement": "They agree on its sign, and span 0.21 eV (2% of ωB97M-V's).", "of_which_eV": {"zero-point": -0.01, "spin–orbit": -0.04}, "dissociation_energy_of_MoF3Cl3⁺_into_these_in_ωB97M-V_eV": 0.44}, {"dissociative ionisation": "e⁻ + MoF3Cl3 → MoF3Cl2 + Cl⁺ + 2 e⁻", "eV": {"ωB97M-V": 14.31, "PBE0-D3(BJ)": 14.59, "r²SCAN-D4": 15.11, "B2GP-PLYP-D3(BJ)": 14.71, "CCSD(T)": 14.51}, "agreement": "They agree on its sign, and span 0.80 eV (6% of ωB97M-V's).", "of_which_eV": {"zero-point": -0.04, "spin–orbit": -0.02}, "dissociation_energy_of_MoF3Cl3⁺_into_these_in_ωB97M-V_eV": 3.67}, {"dissociative attachment": "e⁻ + MoF3Cl3 → MoF3Cl2⁻ + Cl", "eV": {"ωB97M-V": -2.47, "PBE0-D3(BJ)": -1.95, "r²SCAN-D4": -1.22, "B2GP-PLYP-D3(BJ)": -1.74, "CCSD(T)": -2.11}, "agreement": "They agree on its sign, and span 1.25 eV (51% of ωB97M-V's).", "of_which_eV": {"zero-point": -0.08, "spin–orbit": -0.04}, "dissociation_energy_of_MoF3Cl3⁻_into_these_in_ωB97M-V_eV": 2.56}, {"dissociative attachment": "e⁻ + MoF3Cl3 → MoF3Cl2 + Cl⁻", "eV": {"ωB97M-V": -2.26, "PBE0-D3(BJ)": -1.9, "r²SCAN-D4": -1.49, "B2GP-PLYP-D3(BJ)": -1.68, "CCSD(T)": -1.92}, "agreement": "They agree on its sign, and span 0.77 eV (34% of ωB97M-V's).", "of_which_eV": {"zero-point": -0.04, "spin–orbit": -0.01}, "dissociation_energy_of_MoF3Cl3⁻_into_these_in_ωB97M-V_eV": 2.77}, {"ion pair": "e⁻ + MoF3Cl3 → MoF3Cl2⁺ + Cl⁻ + e⁻", "eV": {"ωB97M-V": 7.49, "PBE0-D3(BJ)": 7.65, "r²SCAN-D4": 7.72, "B2GP-PLYP-D3(BJ)": 7.68, "CCSD(T)": 7.63}, "agreement": "They agree on its sign, and span 0.23 eV (3% of ωB97M-V's).", "of_which_eV": {"zero-point": -0.01, "spin–orbit": 0.0}}]}], "notes": ["In ωB97M-V the lowest dissociative ionisation here is e⁻ + MoF3Cl3 → MoF3Cl2⁺ + Cl + 2 e⁻, at 11.08 eV. It's the lowest in the other methods too.", "In ωB97M-V the lowest dissociative attachment here is e⁻ + MoF3Cl3 → MoF3Cl2⁻ + Cl, at -2.47 eV. Another is lower in r²SCAN-D4."]}, "structures": [{"species": "MoF3Cl3", "spin": "singlet", "starts_relaxed": {"by the learned potential": 16, "by DFT": 6}, "in_ωB97X-D3(BJ)": {"parts": [{"part": "Mo", "count": 1, "Hirshfeld_charge_e": 0.92}, {"part": "F", "count": 2, "distances_Å": {"Mo–F": 1.824}, "Hirshfeld_charge_e": -0.19}, {"part": "F", "count": 1, "distances_Å": {"Mo–F": 1.836}, "Hirshfeld_charge_e": -0.2}, {"part": "Cl", "count": 2, "distances_Å": {"Mo–Cl": 2.256}, "Hirshfeld_charge_e": -0.12}, {"part": "Cl", "count": 1, "distances_Å": {"Mo–Cl": 2.244}, "Hirshfeld_charge_e": -0.11}], "angles_degrees": {"Cl–Mo–Cl": [92, 177], "Cl–Mo–F": [88, 90, 91, 180], "F–Mo–F": [89, 178]}, "zero_point_energy_eV": 0.31, "harmonic_wavenumbers_cm⁻¹": "80 85 94 196 216 225 261 267 291 359 420 428 654 704 727", "atoms_Å": "Mo 0.000 0.000 0.000; F -0.401 -0.123 1.775; F 0.412 0.054 -1.775; F 0.240 -1.820 -0.039; Cl 2.187 0.216 0.513; Cl -2.171 -0.338 -0.514; Cl -0.294 2.224 0.044"}}, {"species": "MoF3Cl3⁺", "spin": "doublet", "⟨S²⟩_in_ωB97M-V": 0.76, "starts_relaxed": {"by the learned potential": 17, "by DFT": 8}, "in_ωB97X-D3(BJ)": {"parts": [{"part": "Mo", "count": 1, "Hirshfeld_charge_e": 1.0, "Hirshfeld_spin": 0.0}, {"part": "F", "count": 2, "distances_Å": {"Mo–F": 1.798}, "Hirshfeld_charge_e": -0.13, "Hirshfeld_spin": 0.0}, {"part": "F", "count": 1, "distances_Å": {"Mo–F": 1.785}, "Hirshfeld_charge_e": -0.11, "Hirshfeld_spin": -0.01}, {"part": "Cl", "count": 1, "distances_Å": {"Mo–Cl": 2.152}, "Hirshfeld_charge_e": 0.13, "Hirshfeld_spin": 0.0}, {"part": "Cl", "count": 1, "distances_Å": {"Mo–Cl": 2.427}, "Hirshfeld_charge_e": 0.13, "Hirshfeld_spin": 0.59}, {"part": "Cl", "count": 1, "distances_Å": {"Mo–Cl": 2.321}, "Hirshfeld_charge_e": 0.1, "Hirshfeld_spin": 0.42}], "angles_degrees": {"Cl–Mo–Cl": [64, 95, 159], "Cl–Mo–F": [86, 89, 90, 94, 112, 153], "F–Mo–F": [88, 172]}, "zero_point_energy_eV": 0.318, "harmonic_wavenumbers_cm⁻¹": "55 111 122 164 195 206 252 253 262 316 399 503 718 782 785", "atoms_Å": "Mo 0.000 0.000 0.000; F -0.653 0.532 1.588; F 1.545 0.786 0.425; F 0.656 -0.290 -1.648; Cl -0.015 -2.087 0.524; Cl -0.786 2.129 -0.860; Cl -2.151 -0.006 -0.871"}}, {"species": "MoF3Cl3⁻", "spin": "doublet", "⟨S²⟩_in_ωB97M-V": 0.75, "starts_relaxed": {"by the learned potential": 17, "by DFT": 8}, "in_ωB97X-D3(BJ)": {"parts": [{"part": "Mo", "count": 1, "Hirshfeld_charge_e": 0.76, "Hirshfeld_spin": 0.79}, {"part": "F", "count": 2, "distances_Å": {"Mo–F": 1.834}, "Hirshfeld_charge_e": -0.24, "Hirshfeld_spin": -0.01}, {"part": "F", "count": 1, "distances_Å": {"Mo–F": 1.889}, "Hirshfeld_charge_e": -0.3, "Hirshfeld_spin": 0.07}, {"part": "Cl", "count": 3, "distances_Å": {"Mo–Cl": 2.343}, "Hirshfeld_charge_e": -0.32, "Hirshfeld_spin": 0.05}], "angles_degrees": {"Cl–Mo–Cl": [91, 178], "Cl–Mo–F": [89, 90, 180], "F–Mo–F": [90, 180]}, "zero_point_energy_eV": 0.287, "harmonic_wavenumbers_cm⁻¹": "88 118 130 178 179 217 236 244 246 315 353 362 604 666 687", "atoms_Å": "Mo 0.000 0.000 0.000; F -0.389 -0.088 1.790; F 0.391 0.073 -1.791; F 0.305 -1.864 -0.020; Cl 2.264 0.327 0.506; Cl -2.250 -0.405 -0.507; Cl -0.373 2.311 0.027"}}], "notes_on_the_results": {"doubts": ["ωB97M-V is 0.38 eV from CCSD(T) for e⁻ + MoF3Cl3 → MoF2Cl3⁻ + F (and over 0.35 eV for 1 more threshold), so the main value is unsure.", "CCSD(T) is unsure, since its triples move it by 1.22 eV for e⁻ + MoF3Cl3 → MoF3Cl2⁻ + Cl (and over 0.6 eV for the adiabatic electron affinity, the vertical electron affinity, the anion's vertical detachment energy and 6 more thresholds).", "In the reference determinant of B2GP-PLYP-D3(BJ), MoF3Cl3⁺ at the neutral's structure is a mixture of spins (⟨S²⟩ is 1.02, against 0.75 for a pure doublet), which makes B2GP-PLYP-D3(BJ) less sure."]}, "run_times": ["search over shapes, conformers and spins, with the learned potential OrbMol-v2 (7 atoms): 17 s on 4 vCPUs (AMD EPYC).", "ωB97X-D3(BJ) relaxations of a neutral species, with its vibrations, and its single points in four functionals and with spin–orbit coupling, and its ions at that structure, its Hartree–Fock orbitals and its dipole in small fields, in PySCF, 3 runs (6 to 7 atoms): 912 to 1,407 s each on 8 vCPUs (AMD EPYC).", "CCSD(T) in a quadruple-zeta basis, in PySCF, 18 runs (6 to 7 atoms): 334 to 10,904 s each on 32 vCPUs (AMD EPYC, Intel Xeon).", "search over the ions' shapes, conformers and spins, with the learned potential OrbMol-v2, 3 runs (6 to 7 atoms): 20 to 34 s each on 4 vCPUs (Intel Xeon).", "ωB97X-D3(BJ) relaxations of a cation, with its vibrations, and its single points in four functionals and with spin–orbit coupling, in PySCF, 3 runs (6 to 7 atoms): 635 to 1,248 s each on 8 vCPUs (AMD EPYC, Intel Xeon).", "ωB97X-D3(BJ) relaxations of an anion, with its vibrations, and its single points in four functionals and with spin–orbit coupling, in PySCF, 3 runs (6 to 7 atoms): 1,471 to 2,082 s each on 8 vCPUs (AMD EPYC).", "ωB97X-D3(BJ) relaxations of a neutral species, with its vibrations, and its single points in four functionals and with spin–orbit coupling, and its ions at that structure, its Hartree–Fock orbitals and its dipole in small fields, in PySCF, 2 runs (1 atoms): 14 to 20 s each on 4 vCPUs (AMD EPYC).", "CCSD(T) in a quadruple-zeta basis, in PySCF, 6 runs (1 atoms): 6 to 10 s each on 4 vCPUs (AMD EPYC).", "ωB97X-D3(BJ) relaxations of a cation, with its vibrations, and its single points in four functionals and with spin–orbit coupling, in PySCF, 2 runs (1 atoms): 10 to 14 s each on 4 vCPUs (AMD EPYC).", "ωB97X-D3(BJ) relaxations of an anion, with its vibrations, and its single points in four functionals and with spin–orbit coupling, in PySCF, 2 runs (1 atoms): 13 s each on 4 vCPUs (AMD EPYC)."]}